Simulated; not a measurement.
{"formula": "ZnInGaO4", "crystal": "ordered InGaZnO4", "space_group": "R3m", "property": "how much a point defect lowers the lattice thermal conductivity", "of": {"defect": "N on O's site", "site": "3a (0, 0, 0.0973)", "charge": 0, "unpaired_electrons": 1, "guest's_distance_from_that_site_in_r²SCAN_Å": 0.02, "masses_amu": {"N": 14.0, "O": 16.0}, "1e20_per_cm3_as_percent_of_the_atoms": 0.12}, "series": ["Defects on O's site in ordered InGaZnO4, at a charge of 0, as scatterers of heat", "N on O's site in ordered InGaZnO4, at each charge, as a scatterer of heat", "N on O's site in different crystals, at a charge of 0, as a scatterer of heat"], "method": {"programs": "VASP 6.6.1 for the forces, phono3py 4.13 for three-phonon scattering and the Boltzmann equation, FourPhonon 1.3 for four-phonon scattering, and our own scripts for the sum over the three lowest branches, isotope scattering (by Tamura's formula), relaxations, force constants and T-matrix", "steps": ["The defect's spin and starting structure were taken from a separate search of ours in VASP, among several structures. By that search's energies in r²SCAN, set against HSE06's band edges, this is its stable charge for Fermi levels from 0.5 to 2.38 eV above the valence-band top, in a gap of 3.03 eV.", "It was relaxed in r²SCAN in supercells of 63 and 175 sites, and from r²SCAN's structure in HSE06 and in PBEsol in 63, each at that method's own lattice constants, with its spin held. Its distances and stretching constants are given for the large supercell in r²SCAN, and for the small one in the other two. ", "In each of those, force constants were calculated for the guest and its first neighbours, and for any far-moved or spin-bearing atoms and their neighbours, by moves of ±0.02 Å, with symmetry used for equivalent atoms. In r²SCAN's small supercell that was done for the nearest 18 atoms, out to about the second neighbours, and every method takes the outer ones' part from there. HSE06 and PBEsol take the change from the small supercell to the large one from r²SCAN. Further out, to about 9 Å, the change in the force constants comes from the defect's strain and the pure crystal's third-order constants.", "Each phonon's rate of scattering is the T-matrix's, which holds to all orders for one defect in an endless crystal (after Mingo and others, 2010). It's averaged over the defect's orientations, multiplied by the concentration, and added to the phonon's other rates. A rate that is given for a frequency is a weighted mean over the phonons within about 12% of it, each scaled to it as the fourth power (or within about 20% and as the square, for the pure crystal's). So near a sharp resonance it can be far from the rate at that very frequency. Mass and bonds interfere, so their separate parts don't add up to the whole. A resonance here is a frequency at which one scattering channel's phase shift rises through an odd multiple of π/2, where that channel scatters as strongly as it can. It may be sharp or very broad, and is counted only if the shift goes on by at least 0.1π before it falls back. The shifts are found with the crystal's spectrum smoothed over about 0.2% of its highest frequency, so a resonance that needs a sharper feature of that spectrum, such as a flat band's edge, isn't counted. In 200 tests on coarser grids of frequencies and wavevectors, 96% gave the same result within 3%. In the others the lowest resonance moved by up to 60%, or was found on only one grid.", "The pure crystal was relaxed in each method, at 0 K and with no thermal expansion. HSE06's was relaxed in r²SCAN with the hybrid's change in the forces and stress added, as found in a supercell of 63 atoms.", "Its harmonic force constants come from moving each atom by ±0.02 Å, in r²SCAN in a supercell of 224 atoms. HSE06's and PBEsol's are those, plus the method's own difference from r²SCAN in 63 atoms. Each supercell has one k-point, away from Γ, and a cutoff of 420 eV. The dipoles' long-range part has VASP's Born charges in PBEsol, and the electronic permittivity in r²SCAN from our DFT code. It's multiplied by 1.07 in HSE06 and 0.89 in PBEsol, as fitted to their distant force constants.", "Its third- and fourth-order constants were fitted to the forces in small, randomly shaken supercells, in r²SCAN and in PBEsol. HSE06 has no fit of its own. It takes r²SCAN's, with the third order multiplied by 0.97, the ratio of the two methods' cubic forces in one shaken supercell.", "The conductivity is the lattice's alone, with three-phonon, four-phonon and natural isotope scattering, and is a mean over directions unless one is named. Relaxation times were summed over a mesh of 4,761 wavevectors, except in the three lowest branches, which our own script summed over 6,000 distinct ones that crowd towards Γ. There the three- and four-phonon rates are interpolated, with the three-phonon ones near Γ calculated on meshes two and four times as fine. For longer waves than were calculated, both are taken to fall as the square of the frequency. What the full solution of the Boltzmann equation adds to the relaxation times' result was taken from a mesh of 729 wavevectors, and the tunnelling between branches was added."], "known_error": "This method missed our pass mark against measurements at 300 K. For 11 impurities that give few free carriers, r²SCAN's added thermal resistivity is typically off by a factor of 1.6, either way, where the mark was 1.5. The worst three are off by 2.5 to 3, and the conductivity itself typically by 22%. Of 21 pairs of their samples that differ clearly, 15 are in the right order. A twelfth impurity gave no result. No oxide is in that check. The change in the force constants is cut off beyond the nearest atoms, in every method alike. Against r²SCAN's own forces for a frozen sound wave, on ten dopants, that put the bonds' part of the scattering off by about 10% in the middle of the acoustic band, and by a typical factor of 1.5 (2.7 at worst) at the lowest frequencies tested, either way. Against published calculations of 12 defects, r²SCAN's added resistivity is within 40% for nine. For three shallow dopants it's about two to four times smaller than theirs, which we haven't explained."}, "results": {"r²SCAN": {"mean_conductivity_at_300_K_W_per_m_K": {"pure": 24.6, "1e17 per cm³": 24.6, "1e18 per cm³": 24.6, "1e19 per cm³": 24.6, "1e20 per cm³": 24.2, "1e21 per cm³": 21.4}, "defects_per_cm3_that_lower_it_by": {"a tenth": 6.9e+20, "half": "over 1e21"}, "with_1e20_defects_per_cm3": {"fall_at_300_K_percent": 1.9, "added_thermal_resistivity_at_300_K_m_K_per_kW": 0.78, "conductivity_at_300_K_with_part_of_the_scattering_W_per_m_K": {"the change of mass alone": 24.6, "the change of the bonds alone": 24.2}, "other_conductivities_W_per_m_K": {"across c, at 300 K": {"pure": 27.8, "with_defects": 27.3}, "along c, at 300 K": {"pure": 18.2, "with_defects": 18.0}, "at 200 K": {"pure": 43.5, "with_defects": 42.1}, "at 400 K": {"pure": 17.2, "with_defects": 17.0}, "at 600 K": {"pure": 10.6, "with_defects": 10.5}, "with boundaries that limit free paths to 20 nm, at 300 K": {"pure": 5.76, "with_defects": 5.68}, "with boundaries that limit free paths to 100 nm, at 300 K": {"pure": 10.4, "with_defects": 10.2}, "with boundaries that limit free paths to 1000 nm, at 300 K": {"pure": 17.0, "with_defects": 16.6}}, "below_which_half_of_the_heat_is_carried_by_relaxation_times_at_300_K": {"frequency_THz": {"pure": 1.7}, "free_path_nm": {"pure": 180}}, "mean_scattering_rates_of_phonons_at_300_K_per_ns": {"0.5 THz": {"by_the_defects": 0.00091, "by_their_mass_alone": 4.7e-06, "by_their_bonds_alone": 0.0009, "in_the_pure_crystal": 1.8}, "1 THz": {"by_the_defects": 0.022, "by_their_mass_alone": 7.4e-05, "by_their_bonds_alone": 0.022, "in_the_pure_crystal": 8.0}, "1.5 THz": {"by_the_defects": 0.15, "by_their_mass_alone": 0.0004, "by_their_bonds_alone": 0.15, "in_the_pure_crystal": 21}, "2 THz": {"by_the_defects": 0.81, "by_their_mass_alone": 0.0009, "by_their_bonds_alone": 0.82, "in_the_pure_crystal": 37}, "3 THz": {"by_the_defects": 16, "by_their_mass_alone": 0.0049, "by_their_bonds_alone": 16, "in_the_pure_crystal": 130}, "4 THz": {"by_the_defects": 5.0, "by_their_mass_alone": 0.011, "by_their_bonds_alone": 5.1, "in_the_pure_crystal": 170}}}, "lowest_resonance": {"frequency_THz": 3.0}, "the_guest's_neighbours": [{"to": "3 Ga", "distance_Å": 1.93, "stretching_constant_eV_per_Å2": 10.0}, {"to": "1 Zn", "distance_Å": 2.52, "stretching_constant_eV_per_Å2": -0.8}], "O's_neighbours_in_the_pure_crystal": [{"to": "3 Ga", "distance_Å": 1.92, "stretching_constant_eV_per_Å2": 7.7}, {"to": "1 Zn", "distance_Å": 2.52, "stretching_constant_eV_per_Å2": -0.7}], "principal_stiffnesses_against_moving_that_atom_alone_eV_per_Å2": {"N": [8.4, 20.2, 20.2], "O in the pure crystal": [6.8, 18.9, 18.9]}}, "HSE06": {"mean_conductivity_at_300_K_W_per_m_K": {"pure": 25.5, "1e17 per cm³": 25.5, "1e18 per cm³": 25.5, "1e19 per cm³": 25.4, "1e20 per cm³": 25.1, "1e21 per cm³": 22.6}, "defects_per_cm3_that_lower_it_by": {"a tenth": 8.6e+20, "half": "over 1e21"}, "with_1e20_defects_per_cm3": {"fall_at_300_K_percent": 1.6, "added_thermal_resistivity_at_300_K_m_K_per_kW": 0.62, "conductivity_at_300_K_with_part_of_the_scattering_W_per_m_K": {"the change of mass alone": 25.5, "the change of the bonds alone": 25.1}, "other_conductivities_W_per_m_K": {"across c, at 300 K": {"pure": 28.7, "with_defects": 28.2}, "along c, at 300 K": {"pure": 19.1, "with_defects": 18.9}, "at 200 K": {"pure": 44.8, "with_defects": 43.6}, "at 400 K": {"pure": 17.8, "with_defects": 17.6}, "at 600 K": {"pure": 11.0, "with_defects": 10.9}, "with boundaries that limit free paths to 20 nm, at 300 K": {"pure": 5.88, "with_defects": 5.79}, "with boundaries that limit free paths to 100 nm, at 300 K": {"pure": 10.7, "with_defects": 10.5}, "with boundaries that limit free paths to 1000 nm, at 300 K": {"pure": 17.4, "with_defects": 17.1}}, "below_which_half_of_the_heat_is_carried_by_relaxation_times_at_300_K": {"frequency_THz": {"pure": 1.7}, "free_path_nm": {"pure": 180}}, "mean_scattering_rates_of_phonons_at_300_K_per_ns": {"0.5 THz": {"by_the_defects": 0.00083, "by_their_mass_alone": 4.4e-06, "by_their_bonds_alone": 0.00083, "in_the_pure_crystal": 1.7}, "1 THz": {"by_the_defects": 0.017, "by_their_mass_alone": 6.8e-05, "by_their_bonds_alone": 0.018, "in_the_pure_crystal": 8.2}, "1.5 THz": {"by_the_defects": 0.11, "by_their_mass_alone": 0.00037, "by_their_bonds_alone": 0.11, "in_the_pure_crystal": 20}, "2 THz": {"by_the_defects": 0.52, "by_their_mass_alone": 0.00083, "by_their_bonds_alone": 0.53, "in_the_pure_crystal": 35}, "3 THz": {"by_the_defects": 14, "by_their_mass_alone": 0.0045, "by_their_bonds_alone": 14, "in_the_pure_crystal": 120}, "4 THz": {"by_the_defects": 5.7, "by_their_mass_alone": 0.009, "by_their_bonds_alone": 5.8, "in_the_pure_crystal": 170}}}, "lowest_resonance": {"frequency_THz": 3.1}, "the_guest's_neighbours": [{"to": "3 Ga", "distance_Å": 1.93, "stretching_constant_eV_per_Å2": 9.7}, {"to": "1 Zn", "distance_Å": 2.57, "stretching_constant_eV_per_Å2": -0.6}], "O's_neighbours_in_the_pure_crystal": [{"to": "3 Ga", "distance_Å": 1.91, "stretching_constant_eV_per_Å2": 7.0}, {"to": "1 Zn", "distance_Å": 2.54, "stretching_constant_eV_per_Å2": -0.8}], "principal_stiffnesses_against_moving_that_atom_alone_eV_per_Å2": {"N": [9.2, 19.8, 19.8], "O in the pure crystal": [7.2, 18.5, 18.5]}}, "PBEsol": {"mean_conductivity_at_300_K_W_per_m_K": {"pure": 23.3, "1e17 per cm³": 23.3, "1e18 per cm³": 23.3, "1e19 per cm³": 23.2, "1e20 per cm³": 22.5, "1e21 per cm³": 18.7}, "defects_per_cm3_that_lower_it_by": {"a tenth": 3.5e+20, "half": "over 1e21"}, "with_1e20_defects_per_cm3": {"fall_at_300_K_percent": 3.6, "added_thermal_resistivity_at_300_K_m_K_per_kW": 1.6, "conductivity_at_300_K_with_part_of_the_scattering_W_per_m_K": {"the change of mass alone": 23.3, "the change of the bonds alone": 22.5}, "other_conductivities_W_per_m_K": {"across c, at 300 K": {"pure": 26.2, "with_defects": 25.3}, "along c, at 300 K": {"pure": 17.5, "with_defects": 16.9}, "at 200 K": {"pure": 41.0, "with_defects": 38.5}, "at 400 K": {"pure": 16.3, "with_defects": 15.9}, "at 600 K": {"pure": 10.2, "with_defects": 10.0}, "with boundaries that limit free paths to 20 nm, at 300 K": {"pure": 5.48, "with_defects": 5.34}, "with boundaries that limit free paths to 100 nm, at 300 K": {"pure": 9.81, "with_defects": 9.46}, "with boundaries that limit free paths to 1000 nm, at 300 K": {"pure": 16.0, "with_defects": 15.3}}, "below_which_half_of_the_heat_is_carried_by_relaxation_times_at_300_K": {"frequency_THz": {"pure": 1.6}, "free_path_nm": {"pure": 190}}, "mean_scattering_rates_of_phonons_at_300_K_per_ns": {"0.5 THz": {"by_the_defects": 0.0023, "by_their_mass_alone": 5.2e-06, "by_their_bonds_alone": 0.0023, "in_the_pure_crystal": 1.9}, "1 THz": {"by_the_defects": 0.052, "by_their_mass_alone": 8e-05, "by_their_bonds_alone": 0.052, "in_the_pure_crystal": 8.4}, "1.5 THz": {"by_the_defects": 0.4, "by_their_mass_alone": 0.00043, "by_their_bonds_alone": 0.4, "in_the_pure_crystal": 22}, "2 THz": {"by_the_defects": 2.9, "by_their_mass_alone": 0.00093, "by_their_bonds_alone": 3.0, "in_the_pure_crystal": 40}, "3 THz": {"by_the_defects": 14, "by_their_mass_alone": 0.0036, "by_their_bonds_alone": 14, "in_the_pure_crystal": 120}, "4 THz": {"by_the_defects": 8.7, "by_their_mass_alone": 0.014, "by_their_bonds_alone": 8.9, "in_the_pure_crystal": 190}}}, "lowest_resonance": {"frequency_THz": 2.9}, "the_guest's_neighbours": [{"to": "3 Ga", "distance_Å": 1.92, "stretching_constant_eV_per_Å2": 9.7}, {"to": "1 Zn", "distance_Å": 2.39, "stretching_constant_eV_per_Å2": -1.2}], "O's_neighbours_in_the_pure_crystal": [{"to": "3 Ga", "distance_Å": 1.91, "stretching_constant_eV_per_Å2": 6.9}, {"to": "1 Zn", "distance_Å": 2.52, "stretching_constant_eV_per_Å2": -0.7}], "principal_stiffnesses_against_moving_that_atom_alone_eV_per_Å2": {"N": [6.4, 19.4, 19.4], "O in the pure crystal": [6.0, 17.5, 17.5]}}}, "agreement": "At 300 K, 1e20 of these defects per cm³ lower the mean conductivity by 1.9% in r²SCAN, 1.6% in HSE06 and 3.6% in PBEsol. So the methods disagree on the added resistivity, whose largest value is 2.59 times the smallest. Beside that of the O that it replaces, the guest's mean stiffness is 9% higher in r²SCAN, 10% higher in HSE06 and 10% higher in PBEsol. In every method the change of the bonds alone scatters more than that of mass. The lowest resonance is at 3.0 THz in r²SCAN, 3.1 THz in HSE06 and 2.9 THz in PBEsol.", "structure": {"host": {"cell_in_Å": {"r²SCAN": {"a": 3.317, "c": 25.809}, "HSE06": {"a": 3.313, "c": 25.837}, "PBEsol": {"a": 3.317, "c": 25.791}}, "sites_in_r²SCAN": [["Zn", "3a", 0.0, 0.0, -0.0004], ["In", "3a", 0.0, 0.0, 0.2153], ["Ga", "3a", 0.0, 0.0, 0.4313], ["O", "3a", 0.0, 0.0, 0.0973], ["O", "3a", 0.0, 0.0, 0.3548], ["O", "3a", 0.0, 0.0, 0.507], ["O", "3a", 0.0, 0.0, 0.9232]], "starting_structure": "a calculated one from the Materials Project"}, "the_guest's_place_in_r²SCAN_as_fractions_of_the_cell": [0.0, 0.0, 0.097], "nearby_atoms_in_r²SCAN_in_Å_from_the_guest_with_x_along_a_and_y_in_the_plane_of_a_and_b": [["N", 0.0, 0.0, 0.0], ["Ga", -1.67, -0.96, 0.03], ["Ga", 0.0, 1.93, 0.03], ["Ga", 1.67, -0.96, 0.03], ["Zn", 0.0, 0.0, -2.52], ["O", -1.66, -0.96, -1.97], ["O", 0.0, 1.92, -1.97], ["O", 1.66, -0.96, -1.97], ["O", -1.65, -0.95, 2.0], ["O", 0.0, 1.91, 2.0], ["O", 1.65, -0.95, 2.0], ["In", 0.0, 0.0, 3.11], ["O", 1.67, -2.88, 0.01], ["O", 1.66, 2.88, 0.01], ["O", -1.66, 2.88, 0.01], ["O", 3.32, -0.01, 0.01], ["O", -3.32, -0.01, 0.01], ["O", -1.67, -2.88, 0.01]]}, "notes": {"on all the methods": ["These values are for this defect alone, spread at random, with no clusters or precipitates. The higher concentrations may be far more than the crystal can dissolve.", "Scattering by the defect's spin, or by its hopping between equivalent distortions, is left out.", "Spin–orbit coupling is left out.", "In r²SCAN, the added resistivity at 1e20 per cm³ changes by 0.14% without the finest mesh of wavevectors, by relaxation times, and by 5.7% if the second neighbours' own force constants come from the strain alone.", "The real material's atoms are disordered, which scatters phonons strongly. This ordered model conducts much better, so a defect lowers its conductivity by a larger share.", "The pure crystal's own force constants and scattering rates were calculated once beforehand, in 1,491 core-hours, which the runs below leave out."]}, "run_times": ["r²SCAN relaxation in VASP (63 atoms): 1,365 s on 16 vCPUs (AMD EPYC).", "r²SCAN force constants in VASP, 4 runs (63 atoms): 1,225 to 3,143 s each on 16 vCPUs (AMD EPYC, Intel Xeon).", "the change in the force constants, and the supercell's stability, 4 runs: 1 to 2 s each on 4 vCPUs (AMD EPYC, Intel Xeon).", "r²SCAN relaxation in VASP (175 atoms): 3,102 s on 32 vCPUs (Intel Xeon).", "r²SCAN force constants in VASP, 3 runs (175 atoms): 5,094 to 6,815 s each on 32 vCPUs (AMD EPYC).", "the T-matrix, and the Boltzmann equation in phono3py, 3 runs: 175 to 207 s each on 16 vCPUs (AMD EPYC, Intel Xeon).", "the scattering's phase shifts, for any resonances, 3 runs: 62 to 76 s each on 16 vCPUs (AMD EPYC, Intel Xeon).", "HSE06 relaxation in VASP (63 atoms): 1,848 s on 32 vCPUs (Intel Xeon).", "HSE06 single point, with the orbitals' phases, in VASP (63 atoms): 780 s on 32 vCPUs (Intel Xeon).", "HSE06 force constants in VASP, 3 runs (63 atoms): 2,471 to 3,195 s each on 32 vCPUs (AMD EPYC, Intel Xeon).", "PBEsol relaxation in VASP (63 atoms): 531 s on 16 vCPUs (Intel Xeon).", "PBEsol force constants in VASP (63 atoms): 1,911 s on 16 vCPUs (AMD EPYC)."]}